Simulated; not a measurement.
{"formula": "NaIF6", "space_group": "R-3", "property": "refractive index and optical absorption", "method": {"name": "r²SCAN with spin–orbit coupling, by independent particles, with the shift that would give HSE06's gap without the coupling, and without excitons, local fields or phonons", "program": "dft", "known_error": "In our tests it missed 15 measured gaps of compounds of Tl, Pb or Bi by 0.4 eV on average, mostly too low, and eight refractive indices were 4% too high."}, "notes": ["Each transition is smeared by 0.1 eV, which limits how well an onset is placed.", "The onsets rest on HSE06's gap, which is too narrow in such halides, and leave out excitons, which lower a real edge and so take back part of that error. In our tests on five, that gap lay from 1.5 eV under the measured edge of absorption to 0.3 above it.", "The remaining notes are on the crystal's structure and ground state.", "The gap of a halide in r²SCAN is typically 25 to 35% too narrow, by our tests.", "With spin–orbit coupling a gap in r²SCAN is usually too narrow, so it needn't be nearer the real one than the gap without."], "values": {"refractive_index_at_long_wavelengths": 1.62, "electronic_permittivity": 2.64, "refractive_index_at_589_nm": 1.66, "birefringence_at_long_wavelengths": 0.003, "birefringence_at_589_nm": 0.001, "abbe_number": 23, "onset_of_direct_absorption_at_1_per_μm_eV": 5.04, "onset_above_band_gap_eV": 0.04, "onset_of_direct_absorption_at_10_per_μm_eV": 5.04, "direct_absorption_at_589_nm_per_μm": 0, "efficiency_of_an_ideal_solar_cell_0.5_μm_thick_by_direct_absorption_percent": 0.0}, "structure": {"cell": {"a": 5.365, "c": 15.342}, "sites": [["Na", "3a", 0, 0, 0], ["I", "3b", 0, 0, 0.5], ["F", "18f", 0.0226, 0.3739, 0.2426]], "relaxed_in": "r²SCAN", "starting_structure": "a calculated one, made by putting other elements into a structure from the Materials Project or the Crystallography Open Database and relaxing it with the learned potential PET-OMat"}, "ground_state": {"method": "r²SCAN", "program": "dft", "energy_above_hull_meV_per_atom": 31, "magnetic_order": "none"}, "notes_on_the_results": {"notes": ["Every transition is moved up by 0.87 eV, which without the coupling would make the least direct gap 5.48 eV, as in HSE06. The coupling narrows r²SCAN's least direct gap by 0.44 eV, to 4.16 eV, which the shift makes 5.04 eV. It narrows r²SCAN's band gap by 0.45 eV, and the same change turns the 5.44 eV in HSE06 into 5.00 eV.", "Up to 12 eV, the mean ε₂, smoothed by 0.1 eV, has 5 peaks, of which the lowest in energy and the most prominent are 6.6 at 6.1 eV, 1.7 at 7.5 eV, 4.8 at 9.1 eV and 6.3 at 10.1 eV.", "Without the coupling, by the same functional and shift, absorption would reach 1 per μm at 5.48 eV, which is 0.04 eV above its band gap of 5.44 eV; the index at 589 nm would be 1.66; the Abbe number would be 24.3; a film's efficiency would be 0.0%."]}, "run_times": {"this_property": ["r²SCAN single point (8 atoms, 81 k-points): 5 s on 4 vCPUs (Intel Xeon).", "HSE06 single point with band energies (8 atoms, 50 k-points, bands at 5 k-points): 9 s on 16 vCPUs (AMD EPYC).", "r²SCAN+SOC single point with band energies (8 atoms, 81 k-points, with a search for the band edges over many further k-points): 9 s on 16 vCPUs (Intel Xeon).", "r²SCAN+SOC single point with independent-particle optics (8 atoms, 5×5×5 k-mesh, 20×20×20 k-mesh for the optics, 122 bands): 7.6 min on 16 vCPUs (Intel Xeon).", "r²SCAN single point with independent-particle optics (8 atoms, 5×5×5 k-mesh, 20×20×20 k-mesh for the optics, 61 bands): 50 s on 16 vCPUs (Intel Xeon).", "r²SCAN single point with independent-particle optics (8 atoms, 162 k-points, 81-point k-mesh for the optics, 61 bands, k·p interpolation between the k-points): 37 s on 4 vCPUs (Intel Xeon).", "Together these used 2.4 vCPU-hours."]}}